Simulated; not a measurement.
{"formula": "Cr2Te3", "space_group": "P-31c", "property": "plasma frequency and Fermi velocity", "method": {"name": "r²SCAN", "program": "The DFT code and BoltzTraP2 26.3.1", "known_error": "In our tests on 28 metals, its plasma frequencies missed the measured ones by 13% in the median and were mostly too high, most of all in the magnets Fe and FeSn, at 1.7 and 2.6 times the measured."}, "notes": ["BoltzTraP2 interpolated the bands from 884 irreducible k-points. The sums over the Fermi surface are at 300 K, without spin–orbit coupling. The plasma frequency is Drude's, unscreened. All electrons are taken to have one mean free path λ, which isn't calculated. Correlations that make electrons heavier are left out.", "These are the figures of the magnetic order that is given, and can change much with that order.", "The remaining notes are on the crystal's structure and ground state.", "r²SCAN can give a metal moments that are too large, or that the real one lacks, and can choose the wrong order.", "r²SCAN's large moments on Cr made several metals' volumes over 5% too large in our tests."], "caution": "The crystal's structure or ground state is in some doubt; see the notes after the results.", "structure": {"cell": {"a": 6.898, "c": 12.491}, "sites": [["Cr", "2b", 0, 0, 0], ["Cr", "2c", "1/3", "2/3", 0.25], ["Cr", "4f", "1/3", "2/3", -0.0086], ["Te", "12i", -0.0079, 0.3289, 0.6208]], "relaxed_in": "r²SCAN", "starting_structure": "a measured one from the Crystallography Open Database"}, "values": {"plasma_frequency_eV": 1.69, "rms_fermi_velocity_1e5_m_per_s": 3.41, "resistivity_times_mean_free_path_1e-16_ohm_m2": 66.6, "lowest_plasma_frequency_eV": 1.54, "highest_plasma_frequency_eV": 1.95, "resistivity_times_mean_free_path_along_best_axis_1e-16_ohm_m2": 54.8, "resistivity_times_mean_free_path_along_worst_axis_1e-16_ohm_m2": 74.7, "spin_polarisation_of_current_percent": 54}, "ground_state": {"method": "r²SCAN", "program": "dft", "energy_above_hull_meV_per_atom": 0, "magnetic_order": "ferromagnetic"}, "notes_on_the_results": {"notes": ["The plasma frequency is 1.54 eV in the ab plane and 1.95 along c, with a root mean square of 1.69.", "The resistivity times λ is 74.7 × 10⁻¹⁶ Ω m² in the ab plane and 54.8 along c, with a harmonic mean of 66.6.", "The mean plasma frequency is 1.48 eV for the majority spin and 0.81 eV for the minority spin, which add in squares. In these sums the two spins have 0.21 and 0.03 states per eV and atom, with root-mean-square velocities of 3.17 and 4.94 × 10⁵ m/s. With one relaxation time, the current's spin polarisation is 54%, in favour of the majority spin.", "The remaining notes are on the crystal's structure and ground state.", "Its volume ends 6% larger than in the measured structure from which it began, which is beyond the usual error."]}, "run_times": {"this_property": ["r²SCAN single point with band energies, 12 runs (20 atoms, 196 k-points, spin-polarised): from 54 s (bands at 72 k-points) to 6.8 min (bands at 320 k-points) on 16 vCPUs, summing to 24 min.", "BoltzTraP2, band interpolation and Boltzmann transport, 5 runs (20 atoms): from 2 s (12 bands, 28 irreducible k-points) to 10 s (13 bands, 884 irreducible k-points) on 4 vCPUs (AMD EPYC), summing to 25 s.", "Together these used 6.5 vCPU-hours."]}}